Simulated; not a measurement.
{"formula": "Hf3O3N2", "space_group": "Cmcm", "property": "point defect", "of": {"defect": "interstitial O"}, "method": {"name": "HSE06 supercell at one k-point, with the atoms held where r²SCAN left them after a search in PBEsol, and corrected for its size", "program": "VASP 6.6.1, with our DFT code for the band gap and the permittivities, and pydefect 0.10.1 for the correction"}, "notes": ["Charges from +2 to −2 were calculated, in a supercell of 80 atoms whose images lie 10.5 Å apart. There, at one mean-value k-point, away from Γ, VASP relaxed 18 defect structures with PBEsol, and then, with r²SCAN, the best at each charge that the defect held. A relaxation stops, often at its first step in the second functional, once it is predicted to gain under 4 meV more in the first or 8 meV in the second, and that gain is counted. One that runs out of steps may have up to 50 meV left. The size correction (after Kumagai and Oba) uses a static permittivity of 12 to 22 by axis.", "Each charge's spin was chosen at a k-point that splits degenerate levels, and in PBEsol unless another came close there, so a higher one may be the true one. Only its likeliest places were calculated, so a lower one may have been missed. Only the nearest neighbours are listed, so longer bonds may be left out.", "The remaining notes are on the crystal's structure and ground state.", "The gap in r²SCAN is typically 20 to 30% too narrow, by our tests."], "caution": "Some of these results are doubtful; see the notes after them.", "values": {"host_band_gap_eV": 4.58, "stable_charges": [1, 0, -2], "transition_levels": [{"charges": "+1/0", "above_valence_band_eV": 0.5, "below_conduction_band_eV": 4.08}, {"charges": "0/-2", "above_valence_band_eV": 1.79, "below_conduction_band_eV": 2.79}]}, "structure": {"cell": {"a": 4.031, "b": 10.51, "c": 10.535}, "sites": [["Hf", "4c", 0, 0.1918, 0.25], ["Hf", "8f", 0, 0.1438, 0.5571], ["O", "4c", 0, 0.7519, 0.25], ["O", "8f", 0, 0.0436, 0.116], ["N", "8f", 0, 0.3008, 0.0789]], "relaxed_in": "r²SCAN", "starting_structure": "a calculated one from the Materials Project"}, "ground_state": {"method": "r²SCAN", "program": "our DFT code", "energy_above_hull_meV_per_atom": 25, "magnetic_order": "none"}, "notes_on_the_results": {"notes": ["VASP then ran HSE06 on five of the defect's structures and on the perfect cell, with the atoms held. Those are the states that were stable in r²SCAN or might become so, and the hybrid hasn't tested any other charge. The valence-band top is the perfect cell's highest level, moved by r²SCAN's step from its k-point to the true top, and the gap of 4.6 eV is HSE06's by our DFT code. These values leave out spin–orbit coupling, which hardly changes the ground state's gap.", "As the Fermi level rises through the gap, the defect's charge goes from +1 to 0, then −2. (+1/0) lies 0.50 eV above the valence-band top and 4.08 eV below the conduction-band bottom. (0/−2) lies 1.79 eV above the valence-band top and 2.79 eV below the conduction-band bottom. It takes more than one electron at once (negative U), and there the charge −1 lies 0.87 eV higher.", "Counting from the valence-band top, the study from r²SCAN's energies, in the same gap, has (+1/0) at 0.54 eV; (0/−2) at 1.62 eV.", "At a charge of −2, it has 2 Hf at 1.96 Å. At a charge of 0, it has 1 N at 1.43 Å. At a charge of +1, with one unpaired electron and 76% of the atoms' spin on one N and one O, it has 1 N at 1.37 Å.", "At a charge of +1, HSE06 leaves a force of 1.4 eV/Å, net of any in the perfect cell, on an atom, so that state might gain up to some tenths of an eV by relaxing.", "HSE06 often makes so wide a gap too narrow, by a few tenths of an eV or, in the widest, by over 2 eV, so levels may lie further from one edge or both than is given, and one just inside the true gap may be missed.", "The remaining notes are on the crystal's structure and ground state.", "The crystal lies 25 meV per atom above another structure of this formula, one from our own calculations in space group Cmc2_1."], "on_the_method": {"known_error": "This sort of defect wasn't checked systematically, but donors' levels deeper than 0.1 eV were 0.3 eV from measured ones on average, and anion vacancies' 0.5 eV."}}, "run_times": {"this_property": ["Our DFT code, r²SCAN single point (16 atoms, 48 k-points): 7 s on 4 vCPUs (Intel Xeon).", "Our DFT code, HSE06 single point with band energies (16 atoms, 24 k-points, bands at 3 k-points): 56 s on 16 vCPUs (Intel Xeon).", "Our DFT code, r²SCAN single point with band energies (16 atoms, 96 k-points, bands at 4 k-points): 12 s on 4 vCPUs (Intel Xeon 6975P-C).", "Our DFT code, r²SCAN DFPT Γ-point phonons, permittivity and Born charges with their ground state (16 atoms, 48 k-points, further k-points of its own for the field's response): 60 s on 16 vCPUs (AMD EPYC).", "pydefect, finite-size charge corrections, 25 runs: 1 to 3 s each on 4 vCPUs, summing to 54 s.", "Its runs, timed or not, include those on the perfect crystal, and the semilocal search for the defect's structures."]}}